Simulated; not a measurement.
{"formula": "K2TiO3", "space_group": "Cmcm", "property": "point defect", "of": {"defect": "N on O's site", "site": ["O", "8e", 0.3737, 0, 0]}, "method": {"name": "r²SCAN supercell at one k-point, searched from several starting structures in PBEsol, corrected for its size, and set against HSE06's band edges", "program": "VASP 6.6.1, with our DFT code for the band edges and the permittivity, and pydefect 0.10.1 for the correction", "known_error": "Twenty-four acceptors' levels were 0.26 eV from measured ones on average, and mostly too deep; formation energies were 0.5 eV off for Schottky and Frenkel pairs, nearly all in halides, and a like calculation of neutral oxygen vacancies was 0.8 eV off."}, "notes": ["Only the nearest neighbours are listed, so longer bonds may be left out.", "The remaining notes are on the crystal's structure and ground state.", "In a wide-gap oxide of Ti, V, Nb, Ta, Mo or W, the gap in r²SCAN is typically 0 to 15% below the measured edge of absorption, by our tests."], "caution": "Some of these results are doubtful; see the notes after them.", "structure": {"cell": {"a": 10.029, "b": 6.955, "c": 5.446}, "sites": [["K", "8g", 0.1624, 0.1482, 0.25], ["Ti", "4c", 0, 0.5852, 0.25], ["O", "4c", 0, 0.8379, 0.25], ["O", "8e", 0.3737, 0, 0]], "relaxed_in": "r²SCAN", "starting_structure": "a calculated one from the Materials Project"}, "values": {"stable_charges": null, "transition_levels": null, "formation_energy_with_fermi_level_at_valence_band_top_eV": null, "formation_energy_with_fermi_level_in_mid_gap_eV": null}, "ground_state": {"method": "r²SCAN", "program": "our DFT code", "energy_above_hull_meV_per_atom": 0, "magnetic_order": "none"}, "notes_on_the_results": {"notes": ["Charges from +3 to −1 were calculated, in a supercell of 72 atoms whose images lie 10.0 Å apart. There, at one mean-value k-point, away from Γ, VASP relaxed 16 defect structures with PBEsol, and then, with r²SCAN, the best at each charge that the defect held. A relaxation stops, often at its first step in the second functional, once it is predicted to gain under 4 meV more in the first or 8 meV in the second, and that gain is counted. One that runs out of steps may have up to 50 meV left. The size correction (after Kumagai and Oba) uses a static permittivity of 7 to 24 by axis. Of two sites it is on the one that is lowest at a charge of −1, by 0.15 eV in PBEsol. Its other charges were started only there, and on another site its levels may differ.", "The band edges are HSE06's, by our DFT code, 5.2 eV apart. Aligned by the mean electrostatic potential, HSE06's valence-band top lies 0.69 eV below r²SCAN's, and its conduction-band bottom 0.54 eV above r²SCAN's, whose gap is 3.96 eV with the supercell's settings. Unless it is said below, a deep level stays put while those edges move, so its depth changes by that edge's shift.", "The defect's levels aren't settled, since at a charge of +3 a run didn't finish or didn't settle.", "The study goes on without counting those runs of the defect, so none of the numbers below is settled. As the Fermi level rises through the gap, the defect's charge goes from +2 to +1, then 0, then −1. (+2/+1) lies 1.23 eV above the valence-band top and 3.96 eV below the conduction-band bottom. (+1/0) lies 1.58 eV above the valence-band top and 3.62 eV below the conduction-band bottom. (0/−1) lies 2.32 eV above the valence-band top and 2.87 eV below the conduction-band bottom. A missing state could only deepen the acceptor level.", "At a charge of −1, it has 2 Ti at 1.90 Å and 2 K at 2.73 Å, where O had 2 Ti at 1.95 Å and 2 K at 2.72 Å. At a charge of 0, with one unpaired electron and 65% of the atoms' spin on one N, it has 2 Ti at 2.03 Å and 4 K at 2.75 to 2.85 Å, where O had 2 Ti at 1.95 Å and 4 K at 2.72 to 2.82 Å. At a charge of +1, it has 1 O at 1.58 Å and 2 Ti at 1.94 Å, where O had 2 Ti at 1.95 Å and 2 K at 2.72 Å (of which 2 K are now 3.26 Å away), and lies 0.6 Å off the site. At a charge of +2, with one unpaired electron and 87% of the atoms' spin on one N and one O, it has 1 O at 1.38 Å, 1 Ti at 2.06 Å and 2 K at 2.77 to 2.83 Å, where O had 2 Ti at 1.95 Å and 2 K at 2.72 Å (of which 1 Ti is now 2.33 Å away), and lies 0.4 Å off the site, and one O atom has moved 1.1 Å towards the defect's site.", "Formation energy, not settled: 1.85 eV with the Fermi level in mid-gap (−0.69 eV at the valence-band top and −0.75 eV at the conduction-band bottom), under the conditions of growth that favour the defect most, with chemical potentials, counted from the elements at 0 K, of −1.03 eV for N and −4.28 eV for O, in equilibrium with N₂ gas at 1000 K and 1 bar, solid TiN from the Materials Project and solid K₄TiO₄ from the Materials Project. Where the energy is below zero, the defect would form until it had moved the Fermi level.", "At a charge of 0 the defect can capture an electron from the conduction-band bottom, which frees 2.87 eV. Its luminescence isn't settled, since its levels aren't, so these numbers are only for information. The atoms then move, by 1.7 amu^½ Å in mass-weighted distance, and give 1.08 eV to phonons, so the emission peaks at 1.78 eV. Of that relaxation, 0.43 eV is the correction for the cell's size, mostly for the ions' polarisation beyond it. The motion and its forces are only those within the cell. By the forces that set off that motion, the phonons' mean energy is 69 meV, and so the Huang–Rhys factor is 16. That makes the band 0.64 eV wide at half its height in the cold, and 0.69 eV at 300 K. The two states' parabolas cross 0.74 eV up, which is the classical barrier to capture without light. Any error in HSE06's gap passes into these energies.", "At a charge of +3 at least one starting structure didn't settle, or rearranged the whole cell, and is left out."]}, "run_times": {"this_property": ["Our DFT code, r²SCAN single point (12 atoms, 75 k-points): 8 s on 4 vCPUs (AMD EPYC).", "Our DFT code, HSE06 single point with band energies (12 atoms, 36 k-points, bands at 2 k-points): 36 s on 16 vCPUs (AMD EPYC).", "Our DFT code, r²SCAN single point with band energies (12 atoms, 90 k-points, bands at 4 k-points): 8 s on 4 vCPUs (AMD EPYC).", "Our DFT code, r²SCAN DFPT Γ-point phonons, permittivity and Born charges with their ground state (12 atoms, 75 k-points, further k-points of its own for the field's response): 27 s on 16 vCPUs (AMD EPYC).", "pydefect, finite-size charge corrections, 18 runs: 2 to 3 s each on 4 vCPUs (Intel Xeon), summing to 41 s.", "Its runs, timed or not, include those on the perfect crystal, and any on an element, but not those behind its hull of competing phases."]}}